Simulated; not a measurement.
{"formula": "Ti4MoN4", "space_group": "I4/m", "property": "orbital make-up of the electronic states", "method": {"name": "r²SCAN, with Löwdin's projections of the states", "program": "our DFT code", "known_error": "In our tests on 61 crystals, our DFT code and VASP agreed within 0.05 eV on a centre and 1 point on a share nine times in ten, but another choice of orbitals often changes a share by 10 to 60% of itself, and typically moves a centre by 0.1 eV, or by 0.3 for an early metal's d and 0.7 for a metal's p."}, "notes": ["Our DFT code projects the states on free atoms' orbitals, made orthogonal by Löwdin's method, and our own script averages over energy, so counts and shares are approximate.", "A shell's centre is the mean energy of the middle 80% of its filled states, over all its element's atoms, and its marks are the means around their 10% and 90% points. Its count includes its share of the bonds, so a formally empty shell has one too.", "What a shell has below the lowest energy that is counted, as in the 2s bands of N, O and F, is left out, so its count can be short.", "Energies are from the Fermi level, and states are counted down to −12 eV. A shell may have gaps between its marks, so its centre is a mean and needn't be a level. Weight in a distant band can pull a mark far out, and the centre too.", "Densities of states are of both spins, and are converged to about 5%, except beside narrow peaks and in dips. Those at the Fermi level are averaged over about 0.1 eV, so beside a steep edge they take in its tail.", "The rest of the states lies in shells that aren't named, such as most elements' outer s, or in no orbital, as between the atoms. Most metals' empty p shells aren't projected on, so their neighbours' counts and shares take in part of that weight."], "structure": {"cell": {"a": 6.643, "c": 4.238}, "sites": [["Ti", "8h", 0.1948, 0.3969, 0], ["Mo", "2a", 0, 0, 0], ["N", "8h", 0.1027, 0.695, 0]], "relaxed_in": "r²SCAN", "starting_structure": "a calculated one from the Alexandria database"}, "values": {"filled_shells": {"Ti 3d": {"electrons_per_atom": 2.5, "centre_eV": -3.55, "lower_mark_eV": -6.7, "upper_mark_eV": -0.5}, "Mo 4d": {"electrons_per_atom": 4.9, "centre_eV": -2.72, "lower_mark_eV": -6.6, "upper_mark_eV": -0.5}, "N 2p": {"electrons_per_atom": 4.1, "centre_eV": -5.7, "lower_mark_eV": -7.3, "upper_mark_eV": -3.9}}, "states_at_the_fermi_level_per_eV_per_atom": 0.29, "mean_states_per_eV_per_atom_in_ranges_from_the_fermi_level": {"−1.5 to 0 eV": 0.41, "−0.3 to 0 eV": 0.33, "0 to 0.3 eV": 0.25, "0 to 1.5 eV": 0.56}, "shares_at_the_fermi_level_percent": {"Ti 3d": 59, "Mo 4d": 27, "N 2p": 11, "the rest": 3}, "states_at_the_fermi_level_per_eV_per_atom_of_its_element": {"Ti 3d": 0.38, "Mo 4d": 0.69, "N 2p": 0.07}}, "ground_state": {"method": "r²SCAN", "program": "our DFT code", "energy_above_hull_meV_per_atom": 98, "magnetic_order": "none"}, "notes_on_the_results": {"notes": ["Within 1.5 eV of the Fermi level the density of states, per eV and atom and averaged over about 0.1 eV, is highest (0.97) at the upper end of that range. Within 1.5 eV of the Fermi level it is lowest (0.24) at +0.15 eV."]}, "run_times": {"this_property": ["Our DFT code, r²SCAN single point with density of states (9 atoms, 10×10×10 k-mesh, 18×18×18 k-mesh for the density of states): 28 s on 16 vCPUs (AMD EPYC)."]}}